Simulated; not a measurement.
{"formula": "Ba5InBr5", "space_group": "C2/m", "property": "optical response and colour of a metal", "method": {"name": "r²SCAN+rVV10", "program": "dft", "known_error": "In our tests on 21 metals, its reflectance near 633 nm missed the measured one by 4 percentage points in the median, but by 19 to 28 in copper, TiN and AuAl₂, and in an earlier test by 38 in VN."}, "notes": ["The spectrum is that of independent particles, without local fields or spin–orbit coupling. The free electrons' damping isn't calculated, but taken as 0.1 eV. The transitions between bands are smeared by 0.1 eV, and their lifetimes, which would smooth peaks and dips, are left out.", "A reflectance is a flat surface's at normal incidence, and the colour is that of its mirror reflection in daylight. They and ε are means over polarisations. The film is free-standing and has that mean ε, and the sunlight is AM1.5G. The sphere is far smaller than the wavelength, and a value for a range is a mean over photon energy."], "caution": "Some of these results are doubtful; see the notes after them.", "structure": {"cell": {"a": 15.047, "b": 6.701, "c": 9.695, "beta": 108.71}, "sites": [["Ba", "2a", 0, 0, 0], ["Ba", "4i", 0.3401, 0, 0.6714], ["Ba", "4i", 0.3372, 0, 0.166], ["In", "2b", 0, 0.5, 0], ["Br", "2d", 0, 0.5, 0.5], ["Br", "4i", 0.1717, 0, 0.8318], ["Br", "4i", 0.1753, 0, 0.3419]], "relaxed_in": "r²SCAN+rVV10", "starting_structure": "a calculated one from the Alexandria database"}, "values": {"unscreened_plasma_energy_of_free_electrons_eV": null, "polarisation_of_plasmon_and_onset": "none, as they are those of the mean ε", "lowest_plasmon_eV": null, "interband_onset_eV": null, "reflectance_percent": {"450 nm": 15, "550 nm": 18, "633 nm": 22, "650 nm": 22}, "permittivity_at_633_nm": {"ε1": 1.7, "ε2": 4.2}, "interband_ε2": {"0.5 eV": 11, "0.75 eV": 8.6, "1 eV": 6.9, "1.25 eV": 6.6, "1.5 eV": 5.3, "2 eV": 4.0, "3 eV": 2.2, "5 eV": 1.9}, "colour_CIELAB": {"L*": 49, "a*": 4, "b*": 8, "C*": 9}, "sunlight_absorbed_by_an_opaque_piece_percent": 77, "daylight_through_a_10_nm_film_percent": 71, "width_of_hyperbolic_range_eV": 0.0, "absorption_of_a_small_sphere_in_water_um2_per_um3": {"400 to 700 nm": 20, "700 to 1350 nm": 11}, "mean_interband_ε2_from_800_to_2500_nm": 7.4}, "ground_state": {"method": "r²SCAN+rVV10", "program": "dft", "energy_above_hull_meV_per_atom": 74, "magnetic_order": "none"}, "notes_on_the_results": {"notes": ["In this method it is a semimetal, whose few free carriers depend on how the Fermi level is smeared. Their plasma energy comes out about 0.9 eV, which is too rough to count as a value, and the plasmon gets none either.", "The mean ε₂ of the transitions between bands is already over 1 at 0.3 eV, the lowest energy that is looked at, so no onset is given.", "At 633 nm, depending on the polarisation, the reflectance runs from 19 to 26%, a contrast of 7 points.", "Between 0.5 and 5 eV, a small sphere of it in water absorbs with its most prominent peak at 2.73 eV, where its cross-section for each volume is 23 μm² per μm³ and ε is 1.3 + 2.4i for the polarisation that absorbs most. The sphere's plasmon needs ε₁ near −3.5 and a small ε₂."]}, "run_times": {"this_property": ["r²SCAN+rVV10 single point with independent-particle optics (11 atoms, 162 k-points, 195 bands, k·p interpolation between the k-points): 70 s on 16 vCPUs (Intel Xeon)."]}}